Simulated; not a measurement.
{"title": "The residual resistivity of CuAl2 (θ phase) with Pd on sites of Cu, 2.9 for each 100 of all its sites, which is 9% of its Cu sites", "composition, at.%": {"Cu": 30.5, "Al": 66.7, "Pd": 2.9}, "the perfect crystal": "CuAl2 (θ phase), I4/mcm (140)", "series": ["The residual resistivity of CuAl2 (θ phase) with Pd on sites of Cu", "The residual resistivity of CuAl2 (θ phase) with defects, about 3 for each 100 of all the crystal's sites", "The residual resistivity of aluminides with Pd on sites of the other element, about 3 for each 100 of all the crystal's sites"], "method": "The Kubo–Greenwood formula, summed by our own script on the levels and velocities of plane-wave PAW DFT in VASP 6.6.1, in r²SCAN, PBEsol and LDA, all on structures that PBEsol relaxed at 400 eV on 2×2×2 k-points. Each method has one self-consistent run on each cell, on 8 other inequivalent k-points, at 400 eV, with a Gaussian smearing of 0.1 eV and the PBE PAW datasets Al, Cu and Pd. These cells have no spin, since PBEsol, begun with parallel moments, had kept none over 0.15 μB by the end of its relaxation, though its iterations can lose weak ones. A periodic cell conducts perfectly by itself, so each one's conductivity, as a mean over directions, was summed with an added scattering rate η of 0.1 to 0.5 eV (a Lorentzian's half width), and fitted to 1/(ρ + aη) + cη. The result is the cells' mean ρ, and the extrapolation is our own. The atoms are at rest, so it leaves out phonons, as well as grain boundaries, surfaces, spin–orbit coupling and localisation beyond the cell.", "structures found by": "Three supercells of different shapes each had 70 Cu and 140 Al sites. In each, 6 random Cu atoms were replaced by Pd. Each cell was shaken and relaxed on the learned potential PET-MAD, and PBEsol then relaxed its atoms and its cell. The disorder is frozen in, and wasn't annealed. We didn't calculate whether the crystal would hold so much, or would hold it in this form, so a real film may instead have other defects, clusters or a second phase.", "our tests": "We compared about 680 of our results with about 3 defects for each 100 sites, in PBEsol, with the dilute limit by another method and program, which they needn't match exactly. In hosts with ample carriers, about 530 defects with no spin gave a median of 0.99 times that limit, with four fifths between 0.78 and 1.22 times, and all between 0.3 and 2.5. Another 70 weak scatterers, whose limit is under 5 µΩ·cm, gave 0.8 to 2.3 times, and 34 that were run with spin 0.2 to 1.9. In semimetals and other hosts with few carriers, 46 gave 0.1 to 3.3 times. That leaves out the cases that we call unresolved and ten whose guests lay in another place, and no larger amount was compared. The functionals share these errors, so their spread is no bound on them.", "lab check": "This method narrowly passed its lab check on crystals. r²SCAN (or PBEsol, for three with moments) was off by a factor of 1.32 on average, where our limit for passing is 1.35, against the measured residual resistivities of 21 crystals with 2 to 26% of vacancies or solutes. It gave 0.6 to 1.3 times the measured value, but 3.5 times for one nitride whose perfect crystal is unstable. It put in the right order all ten pairs that differ only in amount, and whose measured values differ by over 20%. None had interstitials or exchanged atoms, and none was of NiAl, TiN, Ru, Mo, Rh or Ir.", "doubts": ["The perfect crystal should give zero, but gives 0.77 µΩ·cm in r²SCAN, 0.72 µΩ·cm in PBEsol and 0.66 µΩ·cm in LDA, as the fit can take low transitions between a crystal's own bands for scattering. This value may be too high by about as much.", "Some of these results are doubtful; see the notes after them."], "the methods' range, as % of their mean": 13, "each element's rough share of the states at the Fermi level within the atoms' spheres, in r²SCAN, %": {"Cu": 49, "Al": 44, "Pd": 8}, "the first cell": {"vectors, Å": [[-12.014, -5.988, 4.783], [-6.043, 12.004, -4.839], [-3.049, -9.028, -12.125]], "atoms, Å": [["Al", -17.11, -2.04, -9.75], ["Al", -16.01, -6.97, -7.34], ["Al", -16.02, -5.05, -9.8], ["Al", -17.12, -3.94, -7.35], ["Al", -14.14, 0.92, -12.11], ["Al", -13.02, -3.95, -9.78], ["Al", -13.04, -2.06, -12.16], ["Al", -14.12, -0.97, -9.74], ["Al", -5.09, -8.06, -9.67], ["Al", -10.05, -0.98, -12.14], ["Al", -10.05, 0.94, -14.52], ["Al", -11.12, 2.02, -12.12], ["Al", -14.11, -5.04, -7.31], ["Al", -13.02, -9.97, -4.9], ["Al", -13.02, -8.07, -7.3], ["Al", -14.1, -6.97, -4.89], ["Al", -11.1, -2.05, -9.72], ["Al", -10.0, -6.96, -7.26], ["Al", -10.01, -5.04, -9.76], ["Al", -11.1, -3.95, -7.29], ["Al", -8.14, 0.94, -12.12], ["Al", -7.02, -3.97, -9.69], ["Al", -7.03, -2.08, -12.13], ["Al", -8.13, -0.97, -9.71], ["Al", -8.09, -5.05, -7.28], ["Al", -13.02, 2.04, -9.7], ["Al", -6.99, -8.06, -7.26], ["Al", -8.08, -6.96, -4.85], ["Al", -5.09, -2.08, -9.7], ["Al", -3.99, -6.97, -7.26], ["Al", -4.0, -5.06, -9.68], ["Al", -5.08, -3.97, -7.27], ["Al", -11.09, -8.07, -4.85], ["Al", -16.03, -0.96, -7.33], ["Al", -16.04, 0.94, -9.71], ["Al", -17.12, 2.04, -7.3], ["Al", -14.11, 0.95, -7.29], ["Al", -13.01, -3.95, -4.91], ["Al", -13.02, -2.05, -7.33], ["Al", -14.1, -0.95, -4.92], ["Al", -11.11, 3.96, -9.7], ["Al", -10.02, -0.96, -7.3], ["Al", -10.04, 0.95, -9.71], ["Al", -11.11, 2.04, -7.29], ["Al", -2.08, -5.06, -7.26], ["Al", -7.02, 2.05, -9.7], ["Al", -19.05, -2.04, -7.32], ["Al", -8.11, 5.04, -9.7], ["Al", -11.09, -2.04, -4.89], ["Al", -9.98, -6.96, -2.46], ["Al", -10.0, -5.04, -4.88], ["Al", -11.08, -3.95, -2.47], ["Al", -8.11, 0.95, -7.24], ["Al", -7.0, -3.96, -4.87], ["Al", -7.01, -2.07, -7.25], ["Al", -8.1, -0.97, -4.84], ["Al", -17.11, -2.04, -4.92], ["Al", -3.99, -0.98, -7.23], ["Al", -16.0, -5.04, -4.93], ["Al", -5.1, 2.05, -7.26], ["Al", -5.07, -2.07, -4.83], ["Al", -10.02, 5.05, -7.29], ["Al", -3.99, -5.06, -4.86], ["Al", -5.06, -3.96, -2.44], ["Al", -14.09, -5.04, -2.52], ["Al", -19.04, 2.04, -4.91], ["Al", -13.01, -8.06, -2.49], ["Al", -2.08, -0.98, -4.86], ["Al", -17.12, 3.95, -4.91], ["Al", -16.01, -0.94, -2.51], ["Al", -16.02, 0.95, -4.9], ["Al", -17.1, 2.05, -2.5], ["Al", -8.07, -5.04, -2.45], ["Al", -13.01, 2.04, -4.89], ["Al", -13.02, 3.95, -7.28], ["Al", -14.11, 5.05, -4.88], ["Al", -14.08, 0.96, -2.49], ["Al", -12.98, -3.93, -0.1], ["Al", -13.0, -2.04, -2.51], ["Al", -14.08, -0.94, -0.08], ["Al", -11.1, 3.96, -4.88], ["Al", -10.0, -0.96, -2.46], ["Al", -10.01, 0.96, -4.89], ["Al", -11.09, 2.04, -2.48], ["Al", -8.1, 6.95, -7.27], ["Al", -7.0, 2.05, -4.84], ["Al", -7.02, 3.96, -7.28], ["Al", -8.09, 5.05, -4.87], ["Al", -11.07, -2.03, -0.04], ["Al", -16.0, 5.06, -2.46], ["Al", -9.98, -5.04, -0.06], ["Al", -11.06, -3.94, 2.4], ["Al", -8.09, 0.95, -2.46], ["Al", -6.97, -3.95, -0.04], ["Al", -6.99, -2.06, -2.44], ["Al", -8.07, -0.96, -0.05], ["Al", -5.08, 3.96, -4.88], ["Al", -3.97, -0.97, -2.44], ["Al", -3.98, 0.95, -4.85], ["Al", -5.08, 2.05, -2.4], ["Al", -2.07, 0.95, -2.36], ["Al", -7.01, 8.03, -4.85], ["Al", -7.01, 9.94, -7.23], ["Al", -2.05, -0.97, 0.02], ["Al", -14.09, 6.97, -2.46], ["Al", -12.98, 2.05, -0.09], ["Al", -13.0, 3.97, -2.48], ["Al", -17.14, -3.96, -12.21], ["Al", -5.05, -2.05, -0.04], ["Al", -9.99, 5.06, -2.48], ["Al", -10.01, 6.96, -4.86], ["Al", -11.09, 8.05, -2.45], ["Al", -14.13, -5.05, -12.19], ["Al", -13.03, -9.99, -9.74], ["Al", -9.99, 0.96, -0.07], ["Al", -14.12, -6.98, -9.78], ["Al", -8.08, 6.96, -2.44], ["Al", -6.97, 2.06, -0.07], ["Al", -7.0, 3.97, -2.46], ["Al", -11.12, -3.96, -12.18], ["Al", -17.1, 3.96, -0.06], ["Al", -3.98, 5.06, -2.4], ["Al", -16.01, 0.96, -0.1], ["Al", -8.14, -0.98, -14.6], ["Al", -11.12, -8.08, -9.79], ["Al", -16.05, -0.97, -12.17], ["Al", -10.02, -11.07, -9.76], ["Al", -11.11, -9.98, -7.29], ["Al", -8.1, -5.05, -12.1], ["Al", -7.0, -9.98, -9.75], ["Al", -3.96, 0.95, 0.0], ["Al", -8.1, -6.96, -9.72], ["Al", -17.11, -8.07, -9.81], ["Al", -4.0, -6.97, -12.06], ["Al", -12.97, -2.02, 2.39], ["Al", -5.09, -3.98, -12.09], ["Al", -14.09, -11.05, -7.32], ["Al", -19.04, -3.95, -9.78], ["Al", -19.06, -2.05, -12.14], ["Al", -20.15, -0.96, -9.74], ["Cu", -6.06, -0.02, -10.91], ["Cu", -15.09, -3.01, -10.97], ["Cu", -15.07, -3.0, -8.55], ["Cu", -12.1, -0.02, -13.35], ["Cu", -12.08, -0.01, -10.93], ["Cu", -15.06, -9.01, -6.12], ["Cu", -15.05, -9.01, -3.69], ["Cu", -12.05, -6.02, -6.04], ["Cu", -9.07, -3.01, -10.93], ["Cu", -9.06, -3.01, -8.5], ["Cu", -9.04, -9.02, -6.01], ["Cu", -15.07, 2.99, -8.48], ["Cu", -6.04, -6.02, -8.47], ["Cu", -6.04, -6.01, -6.06], ["Cu", -18.09, 0.0, -8.53], ["Cu", -18.08, 0.0, -6.12], ["Cu", -15.07, -3.01, -6.14], ["Cu", -15.05, -2.99, -3.73], ["Cu", -12.07, -0.01, -8.51], ["Cu", -12.05, -0.01, -6.1], ["Cu", -9.07, 2.99, -10.9], ["Cu", -9.06, 3.0, -8.49], ["Cu", -12.04, -6.0, -3.69], ["Cu", -12.04, -6.0, -1.33], ["Cu", -9.05, -3.0, -6.08], ["Cu", -9.04, -3.01, -3.66], ["Cu", -6.04, -0.01, -5.98], ["Cu", -6.03, -6.01, -3.65], ["Cu", -12.06, 6.01, -6.09], ["Cu", -3.03, -3.02, -6.06], ["Cu", -3.02, -3.02, -3.64], ["Cu", -6.06, 5.99, -8.49], ["Cu", -6.04, 6.0, -6.07], ["Cu", -15.07, 3.0, -6.09], ["Cu", -15.05, 3.0, -3.69], ["Cu", -15.05, -3.0, -1.35], ["Cu", -12.04, 0.0, -3.69], ["Cu", -12.04, 0.0, -1.27], ["Cu", -9.05, 3.0, -6.08], ["Cu", -9.05, 3.0, -3.67], ["Cu", -12.01, -5.98, 3.66], ["Cu", -9.03, -3.0, -1.24], ["Cu", -9.01, -2.99, 1.18], ["Cu", -6.04, -0.01, -3.63], ["Cu", -6.02, 0.0, -1.25], ["Cu", -9.05, 9.0, -6.06], ["Cu", -9.04, 9.0, -3.64], ["Cu", -15.05, 3.0, -1.3], ["Cu", -18.08, -6.02, -11.07], ["Cu", -12.05, 6.01, -3.68], ["Cu", -12.04, 6.01, -1.26], ["Cu", -12.02, 0.02, 1.15], ["Cu", -15.07, -9.02, -8.55], ["Cu", -9.04, 3.01, -1.28], ["Cu", -12.07, -6.02, -11.03], ["Cu", -6.04, 6.0, -3.65], ["Cu", -9.08, -3.03, -13.36], ["Cu", -12.06, -12.03, -8.53], ["Cu", -12.05, -12.01, -6.11], ["Cu", -9.07, -9.02, -11.01], ["Cu", -3.01, 3.0, -1.13], ["Cu", -6.05, -6.02, -10.88], ["Cu", -9.09, 2.97, -15.71], ["Cu", -9.07, 2.99, -13.31], ["Pd", -18.08, -6.01, -8.58], ["Pd", -12.06, -6.01, -8.54], ["Pd", -6.05, -0.02, -8.46], ["Pd", -3.02, 3.01, -3.63], ["Pd", -12.03, -6.0, 1.16], ["Pd", -9.05, -9.03, -8.51]]}, "notes_on_the_results": {"doubts": ["In r²SCAN, PBEsol and LDA a higher range of η moves the value by over 20%."]}, "run_times": ["relaxations with the learned potential PET-MAD, and not DFT, 4 runs (210 atoms): 28 to 43 s each on 4 vCPUs (AMD EPYC).", "PBEsol test for moments, in VASP, 3 runs (210 atoms): 1,210 to 2,057 s each on 32 vCPUs (AMD EPYC, Intel Xeon).", "PBEsol relaxation, in VASP, 4 runs (210 atoms): 405 to 1,704 s each on 32 vCPUs (AMD EPYC, Intel Xeon).", "r²SCAN single point with optical matrix elements, in VASP, 6 runs (210 atoms): 1,344 to 6,458 s each on 32 vCPUs (AMD EPYC, Intel Xeon).", "PBEsol single point with optical matrix elements, in VASP, 6 runs (210 atoms): 1,406 to 2,418 s each on 32 vCPUs (AMD EPYC, Intel Xeon).", "LDA single point with optical matrix elements, in VASP, 6 runs (210 atoms): 859 to 1,854 s each on 32 vCPUs (AMD EPYC)."]}